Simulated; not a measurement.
{"formula": "Ra2GdCu2CoO7", "space_group": "Pmmm", "property": "relaxed structure and formation energy", "method": {"name": "r²SCAN+U (U = 2.3 eV on Co)", "program": "dft", "known_error": "On oxides and halides with a U in our tests, it missed measured formation enthalpies by 0.03 eV per atom and volumes by 1% on average."}, "notes": ["DFT took every step of the relaxation. No distortion of lower symmetry was looked for, except any that an order of spins or orbitals brings, so the crystal may be unstable against one.", "The hull is built from a list of measured and predicted phases of these elements, in the same method. Most of those were relaxed by a learned potential and then loosely by DFT, which in a few left the potential's cell as it was.", "The energies of the metals with a U, and of O₂, F₂ and Cl₂, each have a shift that is fitted to measured formation enthalpies.", "A label such as O1 counts that element's sites, in the structure's order.", "Our list of phases has no other structure of this formula, so none was compared.", "Nearly all the compounds of Ra from which the hull is built are copies of like elements' compounds, so a missing competing phase is likelier than usual.", "r²SCAN binds monovalent Cu in oxides too weakly against divalent Cu and the metal, by about 0.1 eV for each Cu atom in our test against measurement. So it makes Cu₂O unstable against CuO and Cu, though the real one is stable.", "Radium has no stable isotope, so this crystal is radioactive.", "Its gap is called direct or indirect in the zone of the magnetic cell, which is twice as large as the crystal's primitive cell and folds its bands.", "r²SCAN+U can choose the wrong magnetic order, or give one to a crystal that really has none."], "caution": "Some of these results are doubtful; see the notes after them.", "structure": {"cell": {"a": 3.898, "b": 3.892, "c": 12.103}, "sites": [["Ra", "2q", 0, 0, 0.3133], ["Gd", "1a", 0, 0, 0], ["Cu", "2t", 0.5, 0.5, 0.1325], ["Co", "1h", 0.5, 0.5, 0.5], ["O", "1d", 0.5, 0, 0.5], ["O", "2r", 0, 0.5, 0.1209], ["O", "2s", 0.5, 0, 0.1199], ["O", "2t", 0.5, 0.5, 0.3517]], "relaxed_in": "r²SCAN+U (U = 2.3 eV on Co)", "before_relaxation": {"source": "a guess, made by putting other elements into another crystal's structure, with its cell estimated from like compounds, by learned potentials and a fit to DFT's volumes", "space_group": "Pmmm", "cell": {"a": 3.89, "b": 3.917, "c": 11.849}, "sites": [["Ra", "2q", 0, 0, 0.3137], ["Gd", "1a", 0, 0, 0], ["Cu", "2t", 0.5, 0.5, 0.139], ["Co", "1h", 0.5, 0.5, 0.5], ["O", "1d", 0.5, 0, 0.5], ["O", "2r", 0, 0.5, 0.1255], ["O", "2s", 0.5, 0, 0.1252], ["O", "2t", 0.5, 0.5, 0.3485]]}}, "values": {"formation_energy_eV_per_atom": -2.091, "energy_above_hull_meV_per_atom": 26, "band_gap_eV": 0.34, "gap_is_direct": false, "least_direct_gap_eV": 0.46, "density_g_per_cm3": 8.2, "volume_Å3_per_atom": 14.12, "magnetic_order": "antiferromagnetic", "kind_of_order_is_decided_in_this_method": true, "net_moment_μB_per_formula_unit": 0.0, "dimensions_of_bonding": 3, "is_polar": false, "nearest_neighbours_Å": {"Co–O": 1.79, "Cu–O": 1.95, "Gd–O": 2.43, "Ra–O": 2.79}, "neighbours": {"Ra": "10 O at 2.79 to 3.05 Å", "Gd": "8 O at 2.43 Å [GdO₈ cube]", "Cu": "5 O (4 at 1.95 and 1 at 2.65 Å) [CuO₄ square]", "Co": "4 O (2 at 1.79 and 2 at 1.95 Å) [CoO₄ square]", "O1": "2 Co at 1.95 Å (180° apart) and 4 Ra at 2.98 Å", "O2 and O3": "2 Cu at 1.95 Å (171 to 172° apart), 2 Gd at 2.43 Å and 2 Ra at 3.03 to 3.05 Å", "O4": "1 Co at 1.79 Å, 1 Cu at 2.65 Å and 4 Ra at 2.79 Å"}, "shortest_distances_of_other_pairs_Å": {"Gd–Cu": 3.19, "Cu–Cu": 3.21, "Ra–Cu": 3.52, "Ra–Co": 3.56, "Ra–Gd": 3.79, "Ra–Ra": 3.89, "Gd–Gd": 3.89, "Co–Co": 3.89}, "lowest_mixture_of_other_formulas": [{"formula": "Ra4GdCu3O9", "space_group": "Pm-3n", "share_of_atoms": 0.378, "formation_energy_eV_per_atom": -2.221, "structure_is_by_analogy": true}, {"formula": "RaGd2CuO5", "space_group": "Pnma", "share_of_atoms": 0.185, "formation_energy_eV_per_atom": -2.95, "structure_is_by_analogy": true}, {"formula": "Co3O4", "space_group": "Fd-3m", "share_of_atoms": 0.179, "formation_energy_eV_per_atom": -1.309, "structure_is_from": "the Materials Project"}, {"formula": "Ra2GdCu3O6", "space_group": "P4/mmm", "share_of_atoms": 0.164, "formation_energy_eV_per_atom": -2.11, "structure_is_by_analogy": true}, {"formula": "Ra2Cu3O6", "space_group": "P2/m", "share_of_atoms": 0.094, "formation_energy_eV_per_atom": -1.62, "structure_is_by_analogy": true}], "energy_above_that_mixture_meV_per_atom": 26}, "notes_on_the_results": {"notes": ["Through its 10 O, Ra shares faces with 4 Ra, 1 Gd and 4 Cu, edges with 1 Ra and 4 Co, and corners with 6 Ra and 4 Gd. Through its 8 O, Gd shares faces with 2 Ra, edges with 4 Gd and 8 Cu, and corners with 8 Ra. Through its 5 O, Cu shares faces with 4 Ra, edges with 4 Gd, and corners with 4 Cu (Cu–O–Cu 171 to 172°) and 1 Co. Through its 4 O, Co shares edges with 8 Ra, and corners with 2 Cu and 2 Co (Co–O–Co 180°).", "The formation energy is relative to bcc Ra, ferromagnetic hcp Gd, fcc Cu, Co's fitted energy and O₂'s fitted energy.", "The relaxed crystal is itself among the listed phases, one built by analogy with a form of Ba₂GdCu₂CoO₇.", "Occupations of the d shells' natural orbitals, out of 1 for each spin, with U = 2.3 eV on Co: Co, majority 1.00 × 3, 0.96, 0.58 and minority 1.00, 0.94, 0.41, 0.17, 0.16.", "The electrons with a U may settle in several states, and this is the lowest that a search found in this cell. The orbitals with a U have less symmetry than the starting structure, and the atoms were free to follow.", "Its bands and formation energy have no values with spin–orbit coupling, since the further runs for that didn't find the crystal's magnetic state again. In r²SCAN+U their gaps are 0.32 eV with it and none without it, on their own k-mesh.", "The crystal has moments on Cu, which has no U, and in our tests on such compounds the gap in r²SCAN+U was typically a third of HSE06's."]}, "run_times": {"relaxation_and_ground_state": ["r²SCAN+U single point, 13 runs (spin-polarised): from 67 s to 6.7 min (both of those: 13 atoms, 50 k-points) on 4 vCPUs (Intel Xeon), summing to 35 min.", "r²SCAN+U single point, 13 runs (26 atoms, 48 k-points, spin-polarised, light settings): 28 s to 55 min each on 16 vCPUs (Intel Xeon), summing to 1.8 h.", "r²SCAN+U search for the lowest filling of the orbitals, 2 runs (spin-polarised, light settings): 2.3 min (26 atoms, 9 k-points) and 2.4 min (13 atoms, 12 k-points) on 4 vCPUs (Intel Xeon).", "r²SCAN+U relaxation, 6 runs (spin-polarised): from 4.1 min (13 atoms, 196 k-points, 9 steps) to 59 min (26 atoms, 243 k-points, 8 steps) on 16 vCPUs, summing to 2.3 h.", "r²SCAN+U single point with band energies, 4 runs (26 atoms, spin-polarised): from 4.0 min (48 k-points, bands at 9 k-points) to 26 min (243 k-points, bands at 72 k-points) on 16 vCPUs (Intel Xeon), summing to 66 min.", "r²SCAN+U+SOC single point with band energies, with its SCF unconverged (26 atoms, 48 k-points, bands at 9 k-points): 65 min on 16 vCPUs (Intel Xeon).", "r²SCAN+U+SOC single point with band energies (26 atoms, 48 k-points, bands at 9 k-points): 15 min on 16 vCPUs (Intel Xeon).", "Together these used 107 vCPU-hours."]}}